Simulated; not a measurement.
{"material": "IrO₂ on CdZnTe₂(001)", "family": "semiconductors under one contact", "design": {"semiconductor": "CdZnTe2", "face": "(001)", "contact": "IrO2"}, "name": "IrO₂ on CdZnTe₂(001)", "semiconductor": "CdZnTe2", "semiconductor_face": "(001)", "contact": "IrO2", "contact_structure": "rutile type", "contact_space_group": "P4_2/mnm", "spin": "none, so any magnetic order is left out", "terminating_element": null, "segregated_element": null, "method": "Periodic cells of alternating semiconductor and contact, each with two interfaces and its own orientation of the contact, which takes the strain. The learned potential PET-MAD chose each cell's endings and arrangement. Our DFT code then relaxed all but the semiconductor's middle in r²SCAN (with that build's own PAW datasets, at 570 eV). That build's own runs of the bulk crystals set its energies and levels against tables of the crystals' lattices, energies of formation and HSE06 band edges. Those tables and the comparison with measurements were made beforehand, with older builds of our DFT code. A barrier joins r²SCAN's Fermi level to the bulk's HSE06 band edges through the electrostatic potential in that middle, with spin–orbit coupling in the valence edge. It and the interface energy are means of the cell's two interfaces. The interface energy is against the bulk semiconductor and the strained contact, whose strain energy is the learned potential's, at the chemical potentials given, which are in the middle of any range that is left free, and against the pure element for any added atoms. That with no reservoir has each cell at the potentials that favour it least, of those that the two crystals allow with the difference between the two mixed elements held as given. A relaxation has settled once its forces are under 0.12 eV/Å and the next step promises under 0.03 eV, or once they are under 0.35 eV/Å and two steps have gained under 0.03 eV.", "check_against_measurements": {"summary": "The calculated electron barriers were compared with 84 published values, for cleanly laid metals and a few silicides on 16 semiconductors, and their difference between two semiconductors under one contact was 0.42 eV off (root mean square), or 0.38 eV without two partly finished cases. Diamond, SiC, GaN and ZnO were then set aside, as their barriers had been 0.6 to 1.2 eV off in separate checks of changing the contact, and on the other eleven it was 0.30 eV off, against 0.58 eV for predicting none, with barriers that were 0.16 eV too low on average, and nearly 0.4 eV on ZnS, ZnTe and CdTe. The difference between two contacts on one III–V crystal was worse than predicting none, and so was that between two nitrides or other such compounds on Si or Ge. On Ge, counting a later comparison, six of the seven contacts that were calculated under 0.35 eV measure 0.49 to 0.60. The ordered alloys, InAs, GaSb, AlSb, AlP, BP, BAs, BeTe, CdSe, the polar faces of CdS, compound contacts on any of these but Si and Ge, hole barriers, interface energies and the effect of changing the face are unchecked.", "properties": {"electron barrier": {"bar": "missed, with an error in a change of 0.42 eV, against a bar of 0.40 and 1.50 for predicting no change, once two partly finished cases are counted", "least_change_taken_as_resolved": "0.45 eV"}}, "failed": {"a barrier's change between two contacts on one III–V crystal": "an error in a change of 0.22 eV, against a bar of 0.40 and 0.17 for predicting no change", "a barrier's change between two nitrides or other such compounds on Si or Ge": "an error in a change of 0.36 eV, against a bar of 0.40 and 0.26 for predicting no change"}}, "notes": ["every interface is clean and at 0 K; the search lets the outer 3 to 4 Å of each crystal mix, which for a reactive metal can take up most or all of the contact, as that may be only 11 Å thick", "the search is short and can miss the lowest arrangement, and the barriers have no image lowering or band bending", "the k-mesh is shifted to leave out the zone's centre, so states at a band's very edge aren't sampled; a negative barrier means that the Fermi level lies in the band, and its size is rough", "VASP supplied the band edges' small steps from the k-mesh to the true extrema, and the spin–orbit shift", "the two mixed elements' chemical potentials differ as the energies of formation of CdTe and ZnTe do, or as nearly as the contact allows", "CdZnTe₂ is an ordered crystal, which stands for the alloy with equal parts", "a parent compound's calculated gap is 0.2 to 0.4 eV too narrow, so this crystal's is probably narrower than the real alloy's"], "caution": "Some of these results are doubtful; see the notes after them.", "electron_barrier_eV": 1.06, "hole_barrier_eV": 0.42, "hse06_band_gap_eV": 1.48, "interface_energy_J_per_m2": null, "interface_energy_with_no_reservoir_J_per_m2": null, "values_are": "means over the cells", "cells_without_a_result": 0, "barrier_standard_error_eV": 0.29, "barrier_standard_error_is": "from these cells' scatter", "chemical_potentials_against_the_elements_eV": {"Cd": -0.56, "Zn": -0.56, "Te": -0.56, "Ir": -1.42, "O": -0.71}, "cells": [{"contact_face": "(100)", "contact_strains_percent": [5.6, -0.1], "area_angstrom2": 59.9, "formula": "Cd13Ir24O56Te24Zn18", "electron_barrier_eV": 1.46, "hole_barrier_eV": 0.02, "interface_energy_J_per_m2": null, "k_mesh": [4, 4, 1], "largest_force_eV_per_angstrom": 0.051, "relaxation_settled": true, "thickest_mixed_layer_angstrom": 0.2, "contact_atoms": 80, "contact_atoms_over_3.6_angstrom_from_the_semiconductors": 43, "structure_from_the_learned_potential": {"lattice_angstrom": [[4.468, 4.468, 0.0], [-8.936, 4.468, 0.0], [-2.796, 2.601, 41.946]], "species": ["O", "O", "O", "O", "O", "O", "O", "O", "Ir", "Ir", "Ir", "Ir", "O", "O", "O", "O", "Zn", "O", "O", "Zn", "O", "O", "Zn", "Cd", "Zn", "Te", "Te", "Te", "Cd", "Cd", "Cd", "Te", "Te", "Te", "Zn", "Zn", "Zn", "Te", "Te", "Te", "Cd", "Cd", "Cd", "Te", "Te", "Te", "Zn", "Zn", "Zn", "Te", "Te", "Te", "Cd", "Cd", "Cd", "Te", "Te", "Te", "Zn", "Zn", "Zn", "Te", "Te", "Te", "Cd", "Cd", "Cd", "Te", "Te", "Te", "Zn", "Zn", "Zn", "O", "Zn", "O", "O", "O", "Zn", "O", "O", "O", "O", "Ir", "Ir", "Ir", "Ir", "O", "O", "O", "O", "O", "O", "O", "O", "Ir", "Ir", "Ir", "Ir", "O", "O", "O", "O", "O", "O", "O", "O", "Ir", "Ir", "Ir", "Ir", "O", "O", "O", "O", "O", "O", "O", "O", "Ir", "Ir", "Ir", "Ir", "O", "O", "O", "O", "O", "O", "O", "O", "Ir", "Ir", "Ir", "Ir"], "cartesian_positions_angstrom": [[3.066, 4.615, -18.492], [0.823, 2.373, -18.477], [-4.756, 3.497, -18.445], [-2.519, 5.728, -18.431], [-1.954, 2.939, -18.057], [0.302, 5.149, -18.044], [-5.285, 6.251, -17.884], [-7.511, 4.011, -17.872], [-3.662, 2.419, -17.194], [-1.415, 4.637, -17.176], [-4.9, 8.107, -17.118], [-7.13, 5.862, -17.093], [2.326, 3.112, -16.265], [-0.887, 6.338, -16.281], [-3.146, 4.14, -16.232], [0.102, 0.85, -16.143], [-2.146, 7.609, -15.921], [-2.746, 1.541, -15.784], [-0.512, 3.715, -15.77], [-4.428, 5.435, -15.767], [-6.226, 4.951, -15.573], [-3.977, 7.26, -15.492], [1.189, 4.271, -15.204], [-2.015, 2.96, -14.375], [-8.66, 4.544, -14.331], [2.38, 4.471, -12.869], [-2.098, 4.658, -12.298], [-7.328, 4.272, -12.154], [-4.686, 3.986, -11.869], [-6.612, 6.764, -10.977], [-2.135, 2.142, -10.844], [-0.086, 6.707, -9.359], [-4.296, 6.653, -9.365], [0.1, 2.224, -9.195], [-4.473, 4.472, -7.897], [0.005, -0.118, -7.863], [-0.018, 4.49, -7.841], [-6.702, 4.468, -6.376], [2.234, 4.468, -6.376], [-2.234, 4.468, -6.376], [-2.234, 6.702, -4.653], [-6.702, 6.702, -4.653], [-2.234, 2.234, -4.653], [-4.468, 2.234, -2.929], [-4.468, 6.702, -2.929], [-0.0, 2.234, -2.929], [-4.468, 4.468, -1.464], [0.0, 0.0, -1.464], [-0.0, 4.468, -1.464], [-6.702, 4.468, -0.0], [2.234, 4.468, -0.0], [-2.234, 4.468, -0.0], [-2.234, 6.702, 1.724], [-6.702, 6.702, 1.724], [-2.234, 2.234, 1.724], [-4.468, 2.234, 3.447], [-4.468, 6.702, 3.447], [-0.0, 2.234, 3.447], [-4.468, 4.468, 4.912], [0.0, 0.0, 4.912], [-0.0, 4.468, 4.912], [-6.702, 4.468, 6.376], [2.234, 4.468, 6.376], [-2.234, 4.468, 6.376], [-2.198, 6.7, 8.096], [-6.889, 6.752, 8.208], [-2.043, 2.259, 8.077], [0.126, 6.342, 9.627], [-4.463, 6.358, 9.749], [-0.097, 2.148, 10.015], [-4.241, 4.056, 10.989], [-0.892, 3.851, 11.904], [-4.398, 7.392, 12.1], [-2.801, 3.61, 12.345], [-3.289, 1.736, 12.251], [-0.586, 5.626, 12.594], [-8.426, 4.67, 12.646], [-6.188, 6.986, 12.621], [-6.67, 5.211, 12.712], [-5.333, 3.901, 12.888], [-3.206, 6.204, 13.114], [2.358, 5.119, 13.203], [0.107, 2.88, 13.27], [-1.47, 6.665, 13.961], [-3.684, 4.481, 13.972], [-0.398, 1.15, 14.073], [1.842, 3.406, 14.075], [-4.177, 2.704, 14.808], [1.408, 1.599, 14.866], [3.6, 3.862, 14.903], [-1.983, 4.988, 14.896], [-2.509, 7.772, 15.268], [-4.754, 5.51, 15.294], [-1.428, 2.197, 15.365], [0.812, 4.429, 15.378], [-0.934, 3.943, 16.2], [-4.257, 7.267, 16.159], [-3.168, 1.708, 16.19], [-6.485, 5.023, 16.177], [-0.436, 5.683, 17.046], [-8.232, 4.539, 17.031], [-2.679, 3.448, 17.039], [-5.994, 6.768, 17.037], [0.132, 2.874, 17.471], [-3.21, 6.221, 17.462], [2.362, 5.115, 17.479], [-5.449, 3.986, 17.481], [1.878, 3.368, 18.325], [-1.481, 6.725, 18.341], [-0.356, 1.133, 18.325], [-3.714, 4.493, 18.34], [-1.973, 4.982, 19.194], [3.609, 3.869, 19.188], [-4.208, 2.751, 19.199], [1.379, 1.633, 19.184], [0.824, 4.42, 19.614], [-2.539, 7.782, 19.621], [-1.408, 2.184, 19.617], [-4.771, 5.549, 19.623], [-0.912, 3.923, 20.472], [-4.277, 7.29, 20.48], [-3.146, 1.69, 20.474], [-6.511, 5.055, 20.479], [-0.413, 5.656, 21.326], [-8.254, 4.563, 21.338], [-2.644, 3.423, 21.328], [-6.018, 6.797, 21.34], [0.124, 2.888, 21.796], [-3.214, 6.226, 21.756], [2.355, 5.121, 21.8], [-5.449, 3.991, 21.756], [1.87, 3.377, 22.652], [-1.464, 6.709, 22.607], [-0.362, 1.14, 22.647], [-3.702, 4.484, 22.608]]}, "structure_relaxed_in_r2scan": {"lattice_angstrom": [[4.468, 4.468, 0.0], [-8.936, 4.468, 0.0], [-2.769, 2.595, 41.896]], "species": ["O", "O", "O", "O", "O", "O", "O", "O", "Ir", "Ir", "Ir", "Ir", "O", "O", "O", "O", "Zn", "O", "O", "Zn", "O", "O", "Zn", "Cd", "Zn", "Te", "Te", "Te", "Cd", "Cd", "Cd", "Te", "Te", "Te", "Zn", "Zn", "Zn", "Te", "Te", "Te", "Cd", "Cd", "Cd", "Te", "Te", "Te", "Zn", "Zn", "Zn", "Te", "Te", "Te", "Cd", "Cd", "Cd", "Te", "Te", "Te", "Zn", "Zn", "Zn", "Te", "Te", "Te", "Cd", "Cd", "Cd", "Te", "Te", "Te", "Zn", "Zn", "Zn", "O", "Zn", "O", "O", "O", "Zn", "O", "O", "O", "O", "Ir", "Ir", "Ir", "Ir", "O", "O", "O", "O", "O", "O", "O", "O", "Ir", "Ir", "Ir", "Ir", "O", "O", "O", "O", "O", "O", "O", "O", "Ir", "Ir", "Ir", "Ir", "O", "O", "O", "O", "O", "O", "O", "O", "Ir", "Ir", "Ir", "Ir", "O", "O", "O", "O", "O", "O", "O", "O", "Ir", "Ir", "Ir", "Ir"], "cartesian_positions_angstrom": [[3.03, 4.626, -18.475], [0.787, 2.393, -18.455], [-4.801, 3.521, -18.425], [-2.566, 5.755, -18.408], [-2.001, 2.963, -18.055], [0.258, 5.174, -18.05], [-5.354, 6.306, -17.957], [-7.59, 4.079, -17.934], [-3.696, 2.432, -17.194], [-1.45, 4.653, -17.18], [-4.902, 8.099, -17.128], [-7.133, 5.85, -17.11], [2.329, 3.091, -16.269], [-0.906, 6.338, -16.254], [-3.152, 4.128, -16.207], [0.091, 0.856, -16.159], [-2.114, 7.58, -15.641], [-2.757, 1.526, -15.798], [-0.523, 3.69, -15.808], [-4.392, 5.434, -15.681], [-6.176, 4.928, -15.648], [-3.978, 7.254, -15.492], [1.17, 4.262, -15.241], [-1.976, 2.906, -14.387], [-8.816, 4.531, -14.345], [2.333, 4.456, -12.858], [-2.029, 4.659, -12.345], [-7.258, 4.246, -12.277], [-4.619, 4.049, -11.811], [-6.635, 6.72, -10.987], [-2.13, 2.163, -10.834], [-0.101, 6.704, -9.379], [-4.319, 6.655, -9.378], [0.099, 2.214, -9.198], [-4.466, 4.463, -7.888], [0.006, -0.118, -7.846], [-0.013, 4.485, -7.822], [-6.702, 4.468, -6.376], [2.234, 4.468, -6.376], [-2.234, 4.468, -6.376], [-2.234, 6.702, -4.653], [-6.702, 6.702, -4.653], [-2.234, 2.234, -4.653], [-4.468, 2.234, -2.929], [-4.468, 6.702, -2.929], [0.0, 2.234, -2.929], [-4.468, 4.468, -1.464], [0.0, 0.0, -1.464], [0.0, 4.468, -1.464], [-6.702, 4.468, 0.0], [2.234, 4.468, 0.0], [-2.234, 4.468, 0.0], [-2.234, 6.702, 1.724], [-6.702, 6.702, 1.724], [-2.234, 2.234, 1.724], [-4.468, 2.234, 3.447], [-4.468, 6.702, 3.447], [0.0, 2.234, 3.447], [-4.468, 4.468, 4.912], [0.0, 0.0, 4.912], [0.0, 4.468, 4.912], [-6.702, 4.468, 6.376], [2.234, 4.468, 6.376], [-2.234, 4.468, 6.376], [-2.213, 6.701, 8.072], [-6.91, 6.752, 8.189], [-2.058, 2.254, 8.069], [0.11, 6.31, 9.646], [-4.471, 6.336, 9.761], [-0.107, 2.134, 10.025], [-4.205, 4.048, 10.97], [-0.896, 3.873, 11.91], [-4.385, 7.397, 12.099], [-2.802, 3.61, 12.367], [-3.265, 1.72, 12.2], [-0.542, 5.617, 12.69], [-8.403, 4.658, 12.683], [-6.153, 6.971, 12.668], [-6.655, 5.209, 12.605], [-5.343, 3.89, 12.925], [-3.19, 6.208, 13.144], [2.367, 5.114, 13.216], [0.12, 2.881, 13.278], [-1.474, 6.676, 13.994], [-3.692, 4.489, 13.992], [-0.393, 1.157, 14.093], [1.841, 3.404, 14.098], [-4.195, 2.737, 14.833], [1.376, 1.635, 14.914], [3.584, 3.884, 14.92], [-1.999, 5.005, 14.919], [-2.52, 7.784, 15.283], [-4.756, 5.526, 15.31], [-1.434, 2.216, 15.371], [0.798, 4.446, 15.383], [-0.941, 3.954, 16.206], [-4.266, 7.282, 16.163], [-3.177, 1.722, 16.191], [-6.495, 5.039, 16.176], [-0.439, 5.691, 17.047], [-8.237, 4.546, 17.034], [-2.678, 3.451, 17.044], [-5.997, 6.776, 17.038], [0.131, 2.882, 17.47], [-3.214, 6.233, 17.46], [2.361, 5.121, 17.469], [-5.446, 3.99, 17.464], [1.872, 3.374, 18.318], [-1.489, 6.735, 18.335], [-0.363, 1.14, 18.319], [-3.723, 4.501, 18.332], [-1.986, 4.996, 19.188], [3.599, 3.878, 19.184], [-4.218, 2.762, 19.193], [1.368, 1.643, 19.182], [0.816, 4.428, 19.599], [-2.552, 7.798, 19.606], [-1.418, 2.194, 19.6], [-4.784, 5.562, 19.602], [-0.918, 3.929, 20.455], [-4.285, 7.296, 20.468], [-3.152, 1.695, 20.458], [-6.518, 5.062, 20.468], [-0.417, 5.662, 21.305], [-8.255, 4.567, 21.337], [-2.648, 3.43, 21.314], [-6.015, 6.795, 21.337], [0.124, 2.888, 21.762], [-3.213, 6.227, 21.727], [2.357, 5.124, 21.767], [-5.446, 3.99, 21.726], [1.856, 3.391, 22.624], [-1.473, 6.718, 22.576], [-0.379, 1.159, 22.629], [-3.713, 4.496, 22.583]]}}, {"contact_face": "(110)", "contact_strains_percent": [-0.1, -0.4], "area_angstrom2": 39.9, "formula": "Cd10Ir16O36Te16Zn10", "electron_barrier_eV": 1.22, "hole_barrier_eV": 0.25, "interface_energy_J_per_m2": null, "k_mesh": [4, 4, 1], "largest_force_eV_per_angstrom": 0.108, "relaxation_settled": true, "thickest_mixed_layer_angstrom": 0.0, "contact_atoms": 52, "contact_atoms_over_3.6_angstrom_from_the_semiconductors": 30, "structure_from_the_learned_potential": {"lattice_angstrom": [[4.468, 4.468, 0.0], [-4.468, 4.468, 0.0], [0.515, 1.644, 41.467]], "species": ["O", "O", "O", "Ir", "O", "Ir", "Ir", "Ir", "O", "O", "O", "O", "O", "O", "Zn", "Cd", "Zn", "Te", "Te", "Cd", "Cd", "Te", "Te", "Zn", "Zn", "Te", "Te", "Cd", "Cd", "Te", "Te", "Zn", "Zn", "Te", "Te", "Cd", "Cd", "Te", "Te", "Zn", "Zn", "Te", "Te", "Cd", "Cd", "Te", "Te", "Zn", "Cd", "Zn", "O", "O", "O", "O", "O", "O", "Ir", "O", "Ir", "Ir", "O", "Ir", "O", "O", "O", "O", "O", "O", "O", "O", "Ir", "Ir", "Ir", "Ir", "O", "O", "O", "O", "O", "O", "O", "O", "Ir", "Ir", "Ir", "Ir", "O", "O"], "cartesian_positions_angstrom": [[2.825, 3.359, -18.598], [0.638, 1.172, -18.6], [2.576, 5.874, -17.395], [3.97, 4.497, -17.451], [0.353, 3.654, -17.336], [-1.6, 3.382, -17.365], [0.585, 5.625, -17.372], [1.725, 2.272, -17.3], [0.88, 7.594, -17.354], [-1.37, 5.354, -17.281], [2.919, 3.512, -16.084], [0.501, 1.063, -16.08], [-1.534, 3.152, -15.387], [0.661, 5.726, -15.374], [2.736, 5.643, -15.139], [0.561, 7.971, -14.768], [-0.343, 4.386, -14.357], [2.12, 4.386, -12.87], [-2.327, 4.472, -12.625], [2.256, 6.576, -11.107], [2.255, 2.27, -10.974], [0.041, 6.701, -9.301], [-0.021, 2.24, -9.302], [0.008, 0.004, -7.85], [-0.008, 4.472, -7.846], [2.234, 4.468, -6.376], [-2.234, 4.468, -6.376], [2.234, 2.234, -4.653], [2.234, 6.702, -4.653], [0.0, 6.702, -2.929], [0.0, 2.234, -2.929], [0.0, 0.0, -1.464], [0.0, 4.468, -1.464], [2.234, 4.468, -0.0], [-2.234, 4.468, -0.0], [2.234, 2.234, 1.724], [2.234, 6.702, 1.724], [0.0, 6.702, 3.447], [0.0, 2.234, 3.447], [0.0, 0.0, 4.912], [0.0, 4.468, 4.912], [2.234, 4.468, 6.376], [-2.234, 4.468, 6.376], [2.411, 2.164, 8.164], [2.241, 6.681, 8.095], [0.06, 2.781, 9.544], [0.076, 6.99, 9.988], [-0.005, 1.576, 11.723], [0.861, 4.89, 11.805], [-1.134, 7.336, 12.328], [3.236, 4.887, 12.541], [1.303, 2.773, 12.574], [-1.039, 5.132, 13.247], [1.0, 7.23, 13.288], [-3.625, 5.296, 14.509], [-1.375, 7.521, 14.588], [-2.242, 3.924, 14.487], [-0.861, 2.542, 14.446], [3.34, 5.041, 14.55], [1.115, 2.787, 14.563], [1.377, 4.762, 14.549], [0.021, 6.139, 14.62], [-1.125, 5.007, 15.778], [1.145, 7.286, 15.782], [1.088, 2.815, 16.525], [3.343, 5.059, 16.518], [0.847, 5.309, 17.726], [-1.386, 3.073, 17.749], [-0.863, 7.018, 17.714], [-3.099, 4.787, 17.734], [-1.128, 5.041, 17.732], [1.116, 7.285, 17.734], [2.225, 3.93, 17.73], [-0.01, 1.697, 17.74], [1.109, 2.814, 18.958], [3.342, 5.046, 18.958], [-1.126, 5.045, 19.69], [1.113, 7.277, 19.691], [-1.382, 7.538, 20.892], [-3.621, 5.306, 20.922], [1.369, 4.784, 20.907], [-0.859, 2.547, 20.934], [1.119, 2.816, 20.914], [3.34, 5.037, 20.915], [-0.007, 6.163, 20.912], [-2.24, 3.929, 20.922], [-1.132, 5.068, 22.131], [1.102, 7.275, 22.128]]}, "structure_relaxed_in_r2scan": {"lattice_angstrom": [[4.468, 4.468, 0.0], [-4.468, 4.468, 0.0], [0.493, 1.644, 41.482]], "species": ["O", "O", "O", "Ir", "O", "Ir", "Ir", "Ir", "O", "O", "O", "O", "O", "O", "Zn", "Cd", "Zn", "Te", "Te", "Cd", "Cd", "Te", "Te", "Zn", "Zn", "Te", "Te", "Cd", "Cd", "Te", "Te", "Zn", "Zn", "Te", "Te", "Cd", "Cd", "Te", "Te", "Zn", "Zn", "Te", "Te", "Cd", "Cd", "Te", "Te", "Zn", "Cd", "Zn", "O", "O", "O", "O", "O", "O", "Ir", "O", "Ir", "Ir", "O", "Ir", "O", "O", "O", "O", "O", "O", "O", "O", "Ir", "Ir", "Ir", "Ir", "O", "O", "O", "O", "O", "O", "O", "O", "Ir", "Ir", "Ir", "Ir", "O", "O"], "cartesian_positions_angstrom": [[2.854, 3.382, -18.603], [0.656, 1.186, -18.61], [2.6, 5.884, -17.385], [3.998, 4.512, -17.439], [0.377, 3.66, -17.345], [-1.586, 3.393, -17.377], [0.606, 5.634, -17.38], [1.75, 2.284, -17.326], [0.904, 7.602, -17.384], [-1.353, 5.373, -17.322], [2.917, 3.493, -16.093], [0.582, 1.096, -16.113], [-1.528, 3.156, -15.376], [0.642, 5.75, -15.357], [2.674, 5.665, -15.103], [0.536, 7.979, -14.767], [-0.342, 4.378, -14.365], [2.12, 4.356, -12.86], [-2.34, 4.468, -12.62], [2.241, 6.564, -11.105], [2.239, 2.242, -10.927], [0.04, 6.696, -9.295], [-0.04, 2.236, -9.294], [0.007, 0.002, -7.839], [-0.01, 4.47, -7.833], [2.234, 4.468, -6.376], [-2.234, 4.468, -6.376], [2.234, 2.234, -4.653], [2.234, 6.702, -4.653], [0.0, 6.702, -2.929], [0.0, 2.234, -2.929], [0.0, 0.0, -1.464], [0.0, 4.468, -1.464], [2.234, 4.468, 0.0], [-2.234, 4.468, 0.0], [2.234, 2.234, 1.724], [2.234, 6.702, 1.724], [0.0, 6.702, 3.447], [0.0, 2.234, 3.447], [0.0, 0.0, 4.912], [0.0, 4.468, 4.912], [2.234, 4.468, 6.376], [-2.234, 4.468, 6.376], [2.438, 2.164, 8.16], [2.244, 6.68, 8.065], [0.06, 2.766, 9.526], [0.085, 7.004, 10.023], [-0.03, 1.521, 11.707], [0.8, 4.851, 11.781], [-1.249, 7.299, 12.287], [3.198, 4.855, 12.526], [1.228, 2.755, 12.559], [-1.061, 5.123, 13.244], [1.077, 7.261, 13.324], [-3.622, 5.298, 14.528], [-1.375, 7.529, 14.56], [-2.237, 3.934, 14.513], [-0.868, 2.554, 14.501], [3.337, 5.043, 14.559], [1.104, 2.794, 14.571], [1.38, 4.767, 14.566], [0.033, 6.159, 14.599], [-1.113, 5.038, 15.771], [1.148, 7.294, 15.793], [1.103, 2.828, 16.549], [3.354, 5.064, 16.538], [0.858, 5.321, 17.742], [-1.375, 3.084, 17.754], [-0.851, 7.03, 17.73], [-3.087, 4.798, 17.738], [-1.116, 5.055, 17.73], [1.124, 7.295, 17.737], [2.235, 3.94, 17.75], [0.002, 1.706, 17.758], [1.118, 2.821, 18.972], [3.353, 5.056, 18.967], [-1.118, 5.057, 19.692], [1.119, 7.29, 19.694], [-1.375, 7.55, 20.907], [-3.612, 5.317, 20.922], [1.378, 4.794, 20.918], [-0.851, 2.56, 20.932], [1.124, 2.825, 20.928], [3.349, 5.052, 20.925], [0.001, 6.171, 20.906], [-2.232, 3.939, 20.915], [-1.128, 5.076, 22.124], [1.121, 7.276, 22.121]]}}, {"contact_face": "(001)", "contact_strains_percent": [-0.4, -0.4], "area_angstrom2": 39.9, "formula": "Cd9Ir14O36Te16Zn8", "electron_barrier_eV": 0.48, "hole_barrier_eV": 0.99, "interface_energy_J_per_m2": null, "rough_electron_barriers_at_the_semiconductors_upper_and_lower_faces_from_the_field_in_its_middle_eV": [0.11, 0.86], "k_mesh": [4, 4, 1], "largest_force_eV_per_angstrom": 0.069, "relaxation_settled": true, "thickest_mixed_layer_angstrom": 2.8, "contact_atoms": 50, "contact_atoms_over_3.6_angstrom_from_the_semiconductors": 26, "structure_from_the_learned_potential": {"lattice_angstrom": [[4.468, 4.468, 0.0], [-4.468, 4.468, 0.0], [0.72, -2.961, 38.174]], "species": ["Ir", "O", "Ir", "O", "O", "O", "O", "O", "Ir", "O", "O", "Cd", "O", "O", "Te", "O", "Cd", "Cd", "Te", "Te", "Zn", "Zn", "Te", "Te", "Cd", "Cd", "Te", "Te", "Zn", "Zn", "Te", "Te", "Cd", "Cd", "Te", "Te", "Zn", "Zn", "Te", "Te", "Cd", "Cd", "O", "Te", "Te", "Zn", "Te", "O", "O", "O", "Ir", "O", "Zn", "Ir", "Ir", "O", "O", "O", "O", "O", "O", "O", "O", "Ir", "Ir", "Ir", "Ir", "O", "O", "O", "O", "O", "O", "Ir", "Ir", "O", "O", "Ir", "Ir", "O", "O", "O", "O"], "cartesian_positions_angstrom": [[0.209, 0.819, -16.062], [-2.942, 3.888, -16.153], [0.259, 5.218, -16.004], [-1.116, 2.139, -16.128], [-1.064, 6.632, -16.069], [1.602, 3.836, -16.043], [1.208, 1.564, -14.549], [3.891, 4.331, -14.529], [2.515, 2.979, -14.516], [-0.68, 4.327, -14.449], [1.182, 5.95, -14.328], [-2.814, 3.611, -13.929], [-0.958, 6.72, -12.975], [1.526, 3.608, -12.928], [0.155, 5.066, -12.865], [-2.0, 4.294, -12.017], [1.919, 1.96, -11.424], [-2.312, 2.864, -10.502], [0.089, 2.201, -9.302], [-0.223, 6.701, -9.333], [-0.022, -0.05, -7.832], [0.037, 4.505, -7.854], [2.234, 4.468, -6.376], [-2.234, 4.468, -6.376], [2.234, 2.234, -4.653], [2.234, 6.702, -4.653], [0.0, 6.702, -2.929], [0.0, 2.234, -2.929], [0.0, 0.0, -1.464], [0.0, 4.468, -1.464], [2.234, 4.468, -0.0], [-2.234, 4.468, -0.0], [2.234, 2.234, 1.724], [2.234, 6.702, 1.724], [0.0, 6.702, 3.447], [0.0, 2.234, 3.447], [0.0, 0.0, 4.912], [0.0, 4.468, 4.912], [2.234, 4.468, 6.376], [-2.234, 4.468, 6.376], [2.104, 2.26, 8.043], [2.182, 6.699, 8.107], [-1.159, 7.336, 9.789], [-0.016, 1.875, 9.83], [0.29, 6.026, 10.188], [3.25, 4.339, 11.056], [-1.951, 3.925, 11.226], [-0.426, 3.726, 12.505], [2.377, 5.294, 12.529], [-2.19, 5.409, 12.534], [1.092, 6.804, 12.523], [-0.361, 8.133, 12.632], [0.88, 2.289, 12.685], [3.208, 4.494, 14.181], [-1.261, 4.558, 14.188], [0.127, 5.898, 14.172], [-2.602, 3.135, 14.219], [1.832, 3.152, 14.214], [0.05, 1.425, 14.25], [-0.398, 3.697, 15.768], [2.329, 5.35, 15.769], [-2.125, 5.386, 15.78], [-0.407, 8.129, 15.778], [0.97, 6.747, 15.763], [0.959, 2.293, 15.768], [3.199, 4.52, 17.368], [-1.268, 4.525, 17.361], [0.098, 1.444, 17.363], [0.104, 5.906, 17.358], [1.825, 3.134, 17.364], [-2.636, 3.134, 17.356], [-0.402, 3.673, 18.944], [-0.405, 8.148, 18.969], [0.964, 2.285, 18.958], [0.965, 6.759, 18.945], [-2.14, 5.363, 18.951], [2.336, 5.365, 18.97], [3.198, 4.516, 20.567], [-1.263, 4.519, 20.53], [0.098, 1.446, 20.554], [0.071, 5.934, 20.525], [1.838, 3.113, 20.556], [-2.649, 3.151, 20.529]]}, "structure_relaxed_in_r2scan": {"lattice_angstrom": [[4.468, 4.468, 0.0], [-4.468, 4.468, 0.0], [0.736, -2.967, 38.162]], "species": ["Ir", "O", "Ir", "O", "O", "O", "O", "O", "Ir", "O", "O", "Cd", "O", "O", "Te", "O", "Cd", "Cd", "Te", "Te", "Zn", "Zn", "Te", "Te", "Cd", "Cd", "Te", "Te", "Zn", "Zn", "Te", "Te", "Cd", "Cd", "Te", "Te", "Zn", "Zn", "Te", "Te", "Cd", "Cd", "O", "Te", "Te", "Zn", "Te", "O", "O", "O", "Ir", "O", "Zn", "Ir", "Ir", "O", "O", "O", "O", "O", "O", "O", "O", "Ir", "Ir", "Ir", "Ir", "O", "O", "O", "O", "O", "O", "Ir", "Ir", "O", "O", "Ir", "Ir", "O", "O", "O", "O"], "cartesian_positions_angstrom": [[0.183, 0.835, -16.046], [-2.95, 3.903, -16.135], [0.241, 5.22, -16.018], [-1.16, 2.136, -16.075], [-1.098, 6.626, -16.084], [1.594, 3.842, -16.065], [1.19, 1.569, -14.542], [3.886, 4.32, -14.511], [2.501, 2.988, -14.521], [-0.668, 4.322, -14.467], [1.171, 5.966, -14.363], [-2.78, 3.608, -13.936], [-1.002, 6.689, -12.987], [1.507, 3.612, -12.936], [0.164, 5.088, -12.895], [-1.935, 4.289, -12.013], [1.894, 1.948, -11.455], [-2.304, 2.844, -10.527], [0.088, 2.181, -9.299], [-0.213, 6.715, -9.316], [-0.019, -0.06, -7.82], [0.04, 4.505, -7.868], [2.234, 4.468, -6.376], [-2.234, 4.468, -6.376], [2.234, 2.234, -4.653], [2.234, 6.702, -4.653], [0.0, 6.702, -2.929], [0.0, 2.234, -2.929], [0.0, 0.0, -1.464], [0.0, 4.468, -1.464], [2.234, 4.468, 0.0], [-2.234, 4.468, 0.0], [2.234, 2.234, 1.724], [2.234, 6.702, 1.724], [0.0, 6.702, 3.447], [0.0, 2.234, 3.447], [0.0, 0.0, 4.912], [0.0, 4.468, 4.912], [2.234, 4.468, 6.376], [-2.234, 4.468, 6.376], [2.068, 2.262, 8.043], [2.153, 6.726, 8.115], [-1.252, 7.279, 9.856], [-0.039, 1.818, 9.842], [0.28, 6.05, 10.167], [3.218, 4.31, 11.09], [-1.911, 3.919, 11.231], [-0.412, 3.707, 12.534], [2.373, 5.291, 12.554], [-2.161, 5.403, 12.542], [1.117, 6.827, 12.517], [-0.346, 8.135, 12.66], [0.895, 2.273, 12.693], [3.21, 4.486, 14.199], [-1.264, 4.551, 14.191], [0.108, 5.893, 14.178], [-2.61, 3.126, 14.225], [1.835, 3.145, 14.217], [0.064, 1.411, 14.251], [-0.405, 3.683, 15.775], [2.335, 5.34, 15.778], [-2.126, 5.372, 15.786], [-0.412, 8.129, 15.797], [0.964, 6.736, 15.76], [0.959, 2.284, 15.766], [3.196, 4.516, 17.382], [-1.272, 4.514, 17.358], [0.101, 1.438, 17.365], [0.106, 5.899, 17.356], [1.822, 3.129, 17.365], [-2.647, 3.12, 17.353], [-0.408, 3.67, 18.94], [-0.412, 8.141, 18.968], [0.963, 2.28, 18.952], [0.957, 6.755, 18.937], [-2.133, 5.356, 18.947], [2.334, 5.367, 18.964], [3.191, 4.515, 20.573], [-1.264, 4.511, 20.515], [0.098, 1.436, 20.54], [0.075, 5.932, 20.516], [1.829, 3.115, 20.542], [-2.667, 3.152, 20.517]]}}], "notes_on_the_results": {"why_null": "Values of interface_energy_J_per_m2 and interface_energy_with_no_reservoir_J_per_m2 that aren't known to be sound are left out.", "notes": ["at electron barriers under 0.16 eV the Fermi level is inside r²SCAN's own conduction band, whose electrons may hold the barrier up", "in 1 of its 3 cells the two crystals have mixed, so the interface isn't abrupt: the barrier there is that of the mixed layer found, and not of the contact's own crystal and face, and the interface energy includes the heat of that reaction, as far as this thin cell and short search let it go", "the search could add or remove atoms at the chemical potentials given, as if from a reservoir", "along (001) this ordered alloy is a stack of pure planes, and the search tried only three of each face's four endings, so which parent compound's layer meets the contact, and a surplus of up to a plane, may come from that limit or from only a slight preference"]}, "run_times": ["structure search with the learned potential PET-MAD, 4 runs (83 to 192 atoms): 527 to 974 s each on 16 vCPUs (AMD EPYC).", "r²SCAN relaxation of a contact's cell in our DFT code, 3 runs (83 to 135 atoms): 56 to 168 s each on 16 vCPUs (AMD EPYC, Intel Xeon).", "r²SCAN single point of a contact's cell in our DFT code (135 atoms): 89 s on 32 vCPUs (AMD EPYC).", "r²SCAN single point of the bulk semiconductor in our DFT code (4 atoms): 4 s on 16 vCPUs (AMD EPYC).", "r²SCAN single points of the bulk references in our DFT code, 6 runs (2 to 6 atoms): 5 to 15 s each on 8 vCPUs (AMD EPYC, Intel Xeon).", "r²SCAN single points of the bulk references in our DFT code (1 atoms): 5 s on 16 vCPUs (AMD EPYC).", "r²SCAN single point of a contact's cell in our DFT code, 2 runs (83 to 88 atoms): 121 to 122 s each on 16 vCPUs (Intel Xeon)."]}